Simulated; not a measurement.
{"material": "amorphous SiO₂/largely crystalline HfO₂ with an oxide layer of 75% Al and 25% Ba", "family": "dipole layers between amorphous silica and largely crystalline hafnia", "design": {"dopant": "Ba", "codopant": "Al", "share": 75}, "added_cations_1e14_per_cm2": {"Al": 5.44, "Ba": 1.81}, "method": "Learned potentials made this structure. NEP89 quenched the two films, and PET-MAD relaxed them, and then, with every mass set to 25 u, melted the middle of the stack at 5000 K, held it at 3200 K for 4.5 ps, cooled it to 1400 K in 9 ps and then to 100 K, and relaxed it. r²SCAN at 500 eV (PAW, Γ point, dipole correction) then relaxed it for up to 12 steps, towards 0.12 eV/Å. Atoms tagged 0 stayed where the potentials put them, and those tagged 2 moved as one body. The undoped stacks' and crystalline oxides' values were calculated beforehand in the DFT code, with the same PAW files. A threshold shift is the vacuum step of a blank, which is the same stack with a layer of HfO₂, less this stack's.", "check_against_measurements": "This method missed its check: for six elements, differences between mean shifts were 0.32 V off, where 0.25 was allowed and predicting no change gives 0.44. That supports a large change's direction, and not its size. The other quantities are unchecked. Measured with Al alone, in other stacks: +40 mV for each 10¹⁴/cm² (Suarez-Segovia et al., IEEE Electron Device Letters), and +0.12 V for 0.56 nm of its oxide (Zheng et al., IEEE Transactions on Electron Devices, 2022). No measured shift was compared for Ba.", "limits": "There is no silicon channel, gate metal or fixed charge, and the layer was put at the interface by hand. The potentials have no explicit long-range electrostatics. PET-MAD's energies favour large dipoles more than r²SCAN's do, so it probably exaggerates differences between layers. The slab's free faces can set its gap. The melt's height is fixed by an assumed volume for each oxide, which the added thickness mostly repeats.", "note": "This is one small glass. Its step scatters from glass to glass by 0.6 to 1.2 V, depending on the layer, so only the mean of many is a prediction. A state's shares are as the DFT code divides it among the atoms, and another division would give other shares.", "zero_of_the_shifts": "The blank only adds HfO₂ to HfO₂, which should shift nothing, yet its vacuum step lies 0.26 ± 0.05 V from that of the stack with no layer, for an unknown cause. So the zero of these shifts is unsure by about that much, and those from the blank were mostly more negative than the measured ones.", "threshold_shift_of_all_cells_V": {"mean": -0.43, "standard_error": 0.08, "cells": 127, "mean_from_the_stack_with_no_layer": -0.165}, "r2SCAN": {"vacuum_step_hafnia_less_silica_eV": 0.092, "slab_gap_eV": 3.824, "highest_filled_state_shares": {"Si": 0.0, "O": 0.95, "Hf": 0.05, "Ba": 0.0, "Al": 0.0}, "lowest_empty_state_shares": {"Si": 0.21, "O": 0.67, "Hf": 0.05, "Ba": 0.03, "Al": 0.04}, "threshold_shift_V": -1.887, "largest_force_left_eV_per_angstrom": 0.103, "dopants": {"Al": {"effective_coordination_number": 3.97, "oxygen_bond_angstrom": 1.788, "share_of_its_oxygens_on_Si": 0.37, "share_of_its_oxygens_on_Hf": 0.53}, "Ba": {"effective_coordination_number": 4.98, "oxygen_bond_angstrom": 2.679, "share_of_its_oxygens_on_Si": 0.55, "share_of_its_oxygens_on_Hf": 0.36}}, "Si_O_Si_bridges": 41, "oxygens_on_one_Si": 14, "O_O_bonds": 0}, "structure_from_the_learned_potentials": {"cell_angstrom": [10.5, 10.5, 29.0], "elements": "Si O O Si O O Si O O O O O O O O O O O Si Si O Si O O O O Si Si O O Si O O Si Si O Si O Si Si O O O O Si Si O O O O O O O Si Si O O O Si Si Si O O Si O O O Si O O O Si O O O O Hf O O O O Hf O O O O Hf O O O O O O Hf O Hf O O Hf O O O O Hf Hf Hf Hf Hf O Hf Hf Hf Hf O Hf Hf Hf O Hf O O O O Hf O Hf O O O O O O O O O O Hf O O Hf O Hf O O O O Ba Ba Al O Al Al O Al O Al O O O O O Al O", "tags": "0010011010001101100100001001101110110010011110000110110111001001011101011112112111121122221212222122122211212111212211221112211122121222112221121111111111111111111", "positions_angstrom": [[9.808, 4.388, 6.164], [6.827, 3.411, 7.958], [8.949, 9.199, 12.087], [0.954, 9.727, 6.611], [6.502, 7.398, 5.615], [5.046, 7.183, 9.988], [2.92, 4.474, 9.405], [2.878, 5.903, 8.52], [8.497, 7.859, 9.887], [0.759, 0.532, 5.625], [5.803, 4.938, 6.167], [9.678, 7.114, 7.619], [4.861, 6.342, 12.457], [8.057, 1.576, 11.877], [9.866, 4.404, 7.778], [2.908, 8.295, 9.289], [8.079, 4.143, 11.983], [4.779, 7.23, 7.452], [6.358, 0.833, 6.599], [9.432, 1.53, 10.954], [8.28, 4.0, 5.769], [10.03, 7.358, 6.056], [0.396, 3.266, 5.671], [7.738, 0.859, 7.498], [7.214, 6.525, 11.506], [0.888, 8.255, 5.93], [6.811, 3.658, 6.361], [9.56, 8.065, 11.178], [4.759, 0.006, 11.388], [4.859, 0.7, 7.315], [10.228, 4.125, 9.3], [2.264, 7.274, 11.7], [5.543, 2.635, 15.511], [3.263, 0.778, 7.75], [5.824, 3.588, 9.242], [3.243, 4.499, 11.007], [3.914, 7.117, 8.795], [10.159, 9.804, 7.633], [7.066, 2.868, 11.765], [6.037, 6.415, 6.81], [4.265, 3.652, 8.776], [8.345, 9.926, 17.902], [6.348, 2.471, 10.316], [2.895, 1.782, 11.877], [5.689, 6.188, 11.105], [0.844, 1.93, 6.476], [7.196, 6.24, 7.969], [6.655, 10.052, 5.618], [10.175, 5.834, 5.489], [9.6, 2.85, 10.049], [1.364, 3.984, 9.349], [2.39, 1.992, 7.039], [0.401, 8.308, 10.317], [3.374, 0.509, 10.912], [7.415, 8.677, 6.012], [0.132, 1.32, 11.919], [9.36, 5.309, 10.022], [3.247, 0.976, 9.346], [9.21, 0.554, 8.145], [8.287, 7.394, 8.387], [8.564, 5.589, 11.428], [6.299, 2.237, 5.754], [8.869, 8.301, 5.368], [1.969, 8.442, 10.62], [10.222, 1.77, 7.676], [2.185, 9.934, 11.182], [5.951, 4.852, 10.236], [5.571, 3.695, 14.349], [7.6, 8.695, 7.655], [9.099, 0.426, 9.756], [2.43, 9.941, 7.279], [2.783, 10.027, 14.72], [6.246, 5.55, 20.028], [1.418, 0.152, 14.066], [4.276, 0.734, 17.573], [6.277, 8.988, 23.621], [8.091, 5.514, 15.881], [4.65, 8.553, 17.984], [2.779, 8.99, 23.623], [9.78, 7.836, 19.271], [9.805, 0.057, 20.055], [6.561, 8.889, 17.302], [1.223, 3.17, 18.703], [4.524, 6.585, 21.618], [0.923, 5.731, 17.642], [2.619, 3.627, 16.364], [4.522, 2.587, 23.195], [9.775, 6.549, 23.58], [1.026, 9.309, 21.809], [2.775, 3.735, 23.632], [7.323, 7.469, 16.207], [6.273, 1.294, 23.565], [6.596, 2.146, 18.712], [2.776, 10.424, 22.089], [1.018, 1.339, 21.61], [6.278, 10.425, 22.092], [4.521, 1.334, 21.609], [9.394, 3.963, 16.25], [9.777, 10.429, 22.095], [9.777, 8.992, 23.627], [2.653, 5.505, 19.963], [4.526, 9.307, 21.804], [8.026, 1.338, 21.613], [4.527, 7.841, 23.199], [0.837, 1.345, 19.486], [7.96, 0.913, 19.383], [1.023, 2.587, 23.2], [2.925, 4.347, 18.17], [6.27, 3.736, 23.622], [1.013, 6.734, 19.531], [8.01, 6.502, 19.554], [9.907, 4.058, 18.12], [8.028, 7.841, 23.2], [6.665, 7.852, 19.12], [6.274, 5.175, 22.098], [2.774, 5.176, 22.105], [4.696, 6.9, 19.348], [9.862, 5.288, 19.954], [1.026, 7.843, 23.204], [9.774, 1.296, 23.57], [9.418, 2.309, 18.953], [2.792, 0.419, 19.82], [6.242, 10.497, 20.027], [9.776, 5.179, 22.106], [8.029, 6.587, 21.617], [2.918, 9.664, 18.056], [8.238, 5.402, 17.914], [0.877, 10.387, 18.096], [8.026, 4.061, 21.812], [8.03, 9.31, 21.807], [4.312, 5.775, 17.862], [2.776, 6.548, 23.576], [9.647, 6.4, 15.079], [2.772, 1.294, 23.56], [1.025, 4.062, 21.817], [6.279, 6.545, 23.57], [3.189, 6.926, 13.344], [2.491, 8.031, 19.227], [4.521, 4.058, 21.807], [8.024, 2.589, 23.199], [9.773, 3.738, 23.632], [4.841, 1.486, 19.384], [3.968, 3.171, 19.242], [1.022, 6.59, 21.622], [5.885, 2.994, 12.854], [3.34, 8.725, 13.86], [8.982, 9.069, 14.689], [6.789, 9.791, 10.6], [1.434, 1.508, 12.997], [6.314, 10.284, 15.934], [5.062, 1.012, 15.939], [10.004, 9.195, 18.118], [3.981, 4.228, 13.88], [3.207, 3.451, 12.39], [9.619, 6.658, 12.064], [0.568, 6.67, 16.091], [0.053, 8.246, 16.694], [1.73, 3.247, 13.476], [1.959, 6.02, 14.821], [3.846, 0.714, 14.726], [6.59, 4.884, 14.665], [2.352, 4.234, 14.844], [2.539, 9.377, 16.162]]}, "structure_after_r2SCAN": {"cell_angstrom": [10.5, 10.5, 29.0], "elements": "Si O O Si O O Si O O O O O O O O O O O Si Si O Si O O O O Si Si O O Si O O Si Si O Si O Si Si O O O O Si Si O O O O O O O Si Si O O O Si Si Si O O Si O O O Si O O O Si O O O O Hf O O O O Hf O O O O Hf O O O O O O Hf O Hf O O Hf O O O O Hf Hf Hf Hf Hf O Hf Hf Hf Hf O Hf Hf Hf O Hf O O O O Hf O Hf O O O O O O O O O O Hf O O Hf O Hf O O O O Ba Ba Al O Al Al O Al O Al O O O O O Al O", "tags": "0010011010001101100100001001101110110010011110000110110111001001011101011112112111121122221212222122122211212111212211221112211122121222112221121111111111111111111", "positions_angstrom": [[9.808, 4.388, 6.164], [6.827, 3.411, 7.958], [9.079, 9.173, 12.117], [0.954, 9.727, 6.611], [6.502, 7.398, 5.615], [5.046, 7.159, 9.985], [2.928, 4.476, 9.406], [2.878, 5.903, 8.52], [8.533, 7.864, 9.883], [0.759, 0.532, 5.625], [5.803, 4.938, 6.167], [9.678, 7.114, 7.619], [4.914, 6.302, 12.45], [8.097, 1.568, 11.863], [9.866, 4.404, 7.778], [2.931, 8.311, 9.265], [8.098, 4.133, 11.944], [4.779, 7.23, 7.452], [6.358, 0.833, 6.599], [9.468, 1.516, 10.943], [8.28, 4.0, 5.769], [10.03, 7.358, 6.056], [0.396, 3.266, 5.671], [7.738, 0.859, 7.498], [7.241, 6.522, 11.468], [0.888, 8.255, 5.93], [6.811, 3.658, 6.361], [9.619, 8.034, 11.173], [4.767, 0.004, 11.29], [4.859, 0.7, 7.315], [10.247, 4.114, 9.292], [2.313, 7.225, 11.646], [5.655, 2.582, 15.456], [3.263, 0.778, 7.75], [5.826, 3.57, 9.24], [3.272, 4.49, 10.997], [3.914, 7.117, 8.795], [10.159, 9.804, 7.633], [7.098, 2.85, 11.732], [6.037, 6.415, 6.81], [4.265, 3.652, 8.776], [8.495, 9.818, 17.754], [6.378, 2.452, 10.29], [2.921, 1.773, 11.847], [5.715, 6.169, 11.086], [0.844, 1.93, 6.476], [7.196, 6.24, 7.969], [6.655, 10.052, 5.618], [10.175, 5.834, 5.489], [9.63, 2.835, 10.038], [1.379, 3.974, 9.332], [2.39, 1.992, 7.039], [0.44, 8.258, 10.28], [3.365, 0.501, 10.88], [7.415, 8.677, 6.012], [0.173, 1.318, 11.904], [9.376, 5.299, 9.994], [3.209, 0.997, 9.332], [9.21, 0.554, 8.145], [8.287, 7.394, 8.387], [8.585, 5.577, 11.398], [6.299, 2.237, 5.754], [8.869, 8.301, 5.368], [2.0, 8.419, 10.603], [10.222, 1.77, 7.676], [2.191, 9.916, 11.159], [5.976, 4.836, 10.22], [5.648, 3.659, 14.31], [7.6, 8.695, 7.655], [9.101, 0.416, 9.754], [2.43, 9.941, 7.279], [2.915, 10.002, 14.587], [6.415, 5.409, 19.836], [1.526, 0.166, 14.025], [4.405, 0.596, 17.414], [6.444, 8.835, 23.438], [8.259, 5.46, 15.738], [4.779, 8.422, 17.864], [2.946, 8.838, 23.44], [9.91, 7.713, 19.211], [9.99, -0.132, 19.816], [6.684, 8.803, 17.192], [1.382, 3.082, 18.573], [4.691, 6.432, 21.436], [1.064, 5.601, 17.498], [2.732, 3.482, 16.253], [4.689, 2.435, 23.012], [9.942, 6.396, 23.397], [1.193, 9.157, 21.627], [2.943, 3.583, 23.449], [7.452, 7.407, 16.084], [6.44, 1.142, 23.383], [6.733, 1.989, 18.497], [2.943, 10.272, 21.906], [1.185, 1.187, 21.427], [6.445, 10.273, 21.91], [4.689, 1.182, 21.426], [9.556, 3.882, 16.052], [9.944, 10.277, 21.913], [9.944, 8.84, 23.444], [2.841, 5.405, 19.779], [4.694, 9.155, 21.621], [8.193, 1.186, 21.43], [4.694, 7.689, 23.016], [1.019, 1.259, 19.318], [8.113, 0.82, 19.21], [1.19, 2.435, 23.017], [3.102, 4.217, 18.045], [6.438, 3.583, 23.44], [1.147, 6.607, 19.371], [8.178, 6.387, 19.388], [10.07, 3.946, 17.942], [8.196, 7.689, 23.017], [6.826, 7.727, 18.966], [6.441, 5.023, 21.916], [2.941, 5.024, 21.922], [4.882, 6.732, 19.19], [10.008, 5.138, 19.771], [1.193, 7.691, 23.022], [9.941, 1.144, 23.387], [9.589, 2.192, 18.791], [2.959, 0.283, 19.647], [6.414, 10.356, 19.836], [9.943, 5.026, 21.923], [8.196, 6.435, 21.435], [3.035, 9.531, 17.886], [8.413, 5.307, 17.731], [1.047, 10.362, 17.888], [8.194, 3.909, 21.63], [8.197, 9.158, 21.624], [4.477, 5.652, 17.674], [2.943, 6.396, 23.393], [9.803, 6.411, 14.99], [2.939, 1.141, 23.378], [1.192, 3.91, 21.635], [6.446, 6.393, 23.387], [3.248, 6.918, 13.302], [2.545, 7.952, 19.052], [4.688, 3.906, 21.624], [8.191, 2.437, 23.017], [9.94, 3.586, 23.449], [4.989, 1.33, 19.226], [4.147, 3.032, 19.089], [1.189, 6.438, 21.439], [5.908, 2.953, 12.804], [3.428, 8.752, 13.628], [9.194, 9.145, 14.795], [6.863, 9.715, 10.829], [1.471, 1.538, 12.982], [6.476, 10.214, 15.806], [5.215, 0.933, 15.828], [10.161, 9.167, 18.167], [4.063, 4.188, 13.853], [3.283, 3.428, 12.37], [9.655, 6.618, 12.037], [0.7, 6.631, 16.038], [0.229, 8.168, 16.732], [1.79, 3.266, 13.425], [2.07, 6.002, 14.776], [4.015, 0.65, 14.592], [6.701, 4.829, 14.571], [2.434, 4.214, 14.803], [2.696, 9.232, 15.97]]}, "run_times": ["melt and quench of 2 cells with the learned potential PET-MAD, 64 runs (163 atoms): 2,420 to 5,878 s each on 4 vCPUs (AMD EPYC, Intel Xeon).", "r²SCAN relaxation, 127 runs (163 atoms): 106 to 1,000 s each on 16 vCPUs (AMD EPYC, Intel Xeon).", "HSE06 single point, 4 runs (163 atoms): 404 to 1,352 s each on 16 vCPUs (AMD EPYC, Intel Xeon)."]}